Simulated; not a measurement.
{"material": "amorphous Al₀.₆Ta₀.₄O₁.₉ on 4H-SiC", "family": "amorphous insulators on GaN and silicon carbide", "design": {"channel": "4H-SiC", "host": "Al", "guest": "Ta", "share": 0.4, "nitrogen": 0}, "what": "one periodic stack of amorphous Al₀.₆Ta₀.₄O₁.₉ and 4H-SiC(0001), with two interfaces", "formula": "Al22Ta14C120H24O80Si120", "method": "Quenched from the melt with the learned potential PET-MAD, and partly relaxed in r²SCAN with the channel's inner planes held. The barriers use this stack's line-up, HSE06 edges for the channel, and dielectric-dependent PBE0 edges for the vibrating glass. The channel is two mirrored halves, whose backs are capped with hydrogen and face each other across a gap.", "check_against_measurements": {"summary": "Barriers for holes were compared with 18 photoemission values from three groups, mostly of simple oxides on GaN. A change of insulator within one group's values was 0.63 eV off, against 1.03 eV for predicting no change, but among the metal oxides alone it was hardly better than predicting no change. Barriers for electrons failed the same check (1.6 eV off, no better than no change), and oxynitrides, the interface's own dipole and the other properties are unchecked.", "properties": {"barrier for holes": {"bar": "missed, with an error in a change of 0.63 eV, where 0.5 was allowed and predicting no change gives 1.03", "least_change_taken_as_resolved": "0.65 eV"}}, "failed": {"barrier for electrons": "an error in a change of 1.63 eV, against a bar of 0.50 and 1.60 for predicting no change"}}, "known_limit": "Against 12 measured cases on GaN and SiC, ten of this method's conduction edges were within about 0.8 eV, as often high as low. MgO's was about 3 eV too low, and that of an oxide of Al and Ti 1.5 eV too high. So a change in the barrier for electrons between insulators was no better than predicting none.", "caveats": ["By our own rule, a cell is partly crystallised if its cations' strongest Bragg peak is over half a perfect crystal's. Glassy ones have 0.15 to 0.4 of it, and some lie between.", "The hybrid's gaps of these glasses can miss those of real films by about 2 eV either way. Silica's is 9.9 eV against a measured 8.9 (Afanas'ev and Stesmans, 2000), and MgO's barriers on GaN are 2.3 eV for holes and 0.1 for electrons, against a measured 1.2 and 2.8 (Supardan and colleagues, 2019)."], "against_photoemission": "This very pair wasn't compared. In the check's Al₂O₃ on 4H-SiC, the insulator's conduction edge over the channel's valence edge is 0.82 eV below one group's measured value, and the barrier for holes is 0.71 eV above one group's measured value. This design may miss by another amount.", "quench_ps": 13.8, "partly_crystallised": false, "strongest_bragg_peak_of_the_cations": 0.191, "barriers_ev": {"electrons": 0.658, "holes": 2.693}, "r2scan_gap_at_one_k_point_ev": 2.2, "largest_force_left_ev_angstrom": 0.065, "structure_from_learned_potential": {"lattice_angstrom": [[9.228, 5.328, 0.0], [-9.228, 5.328, 0.0], [0.0, 0.0, 44.767]], "sites_fractional": [["Si", 0.0001, 0.5044, 0.6121], ["Si", 0.1679, 0.8356, 0.6115], ["Si", 0.0057, 0.004, 0.6126], ["Si", 0.1633, 0.3379, 0.6137], ["Si", 0.3313, 0.6722, 0.6133], ["Si", 0.3356, 0.1755, 0.611], ["Si", 0.5046, 0.5058, 0.6131], ["Si", 0.6684, 0.8384, 0.6123], ["Si", 0.5014, 0.0025, 0.6127], ["Si", 0.6699, 0.3421, 0.6128], ["Si", 0.8365, 0.6766, 0.6107], ["Si", 0.8334, 0.1686, 0.614], ["C", 0.1659, 0.669, 0.5974], ["C", 0.3351, 0.0046, 0.599], ["C", 0.1682, 0.1731, 0.5982], ["C", 0.3354, 0.5043, 0.6], ["C", 0.5011, 0.8369, 0.5984], ["C", 0.5042, 0.3401, 0.5979], ["C", 0.6673, 0.6719, 0.598], ["C", 0.836, 0.0039, 0.5989], ["C", 0.6675, 0.1718, 0.5995], ["C", 0.8344, 0.506, 0.5984], ["C", 0.004, 0.8378, 0.5968], ["C", 0.9969, 0.3359, 0.5985], ["Si", 0.1663, 0.6667, 0.5558], ["Si", 0.3336, 0.0006, 0.5562], ["Si", 0.1666, 0.1679, 0.5562], ["Si", 0.3337, 0.5007, 0.5569], ["Si", 0.5001, 0.8337, 0.5562], ["Si", 0.501, 0.3348, 0.5558], ["Si", 0.6663, 0.6675, 0.5559], ["Si", 0.8339, 0.0008, 0.5565], ["Si", 0.667, 0.1677, 0.5566], ["Si", 0.8335, 0.5007, 0.556], ["Si", 0.0007, 0.8339, 0.5555], ["Si", 0.9992, 0.3334, 0.5564], ["C", 0.1667, 0.5, 0.542], ["C", 0.3333, 0.8333, 0.542], ["C", 0.1667, 1.0, 0.542], ["C", 0.3333, 0.3333, 0.542], ["C", 0.5, 0.6667, 0.542], ["C", 0.5, 0.1667, 0.542], ["C", 0.6667, 0.5, 0.542], ["C", 0.8333, 0.8333, 0.542], ["C", 0.6667, 1.0, 0.542], ["C", 0.8333, 0.3333, 0.542], ["C", 0.0, 0.6667, 0.542], ["C", 0.0, 0.1667, 0.542], ["Si", 0.1667, 0.5, 0.4997], ["Si", 0.3333, 0.8333, 0.4997], ["Si", 0.1667, 1.0, 0.4997], ["Si", 0.3333, 0.3333, 0.4997], ["Si", 0.5, 0.6667, 0.4997], ["Si", 0.5, 0.1667, 0.4997], ["Si", 0.6667, 0.5, 0.4997], ["Si", 0.8333, 0.8333, 0.4997], ["Si", 0.6667, 1.0, 0.4997], ["Si", 0.8333, 0.3333, 0.4997], ["Si", 0.0, 0.6667, 0.4997], ["Si", 0.0, 0.1667, 0.4997], ["C", 0.1667, 0.6667, 0.4856], ["C", 0.3333, 0.0, 0.4856], ["C", 0.1667, 0.1667, 0.4856], ["C", 0.3333, 0.5, 0.4856], ["C", 0.5, 0.8333, 0.4856], ["C", 0.5, 0.3333, 0.4856], ["C", 0.6667, 0.6667, 0.4856], ["C", 0.8333, 0.0, 0.4856], ["C", 0.6667, 0.1667, 0.4856], ["C", 0.8333, 0.5, 0.4856], ["C", 0.0, 0.8333, 0.4856], ["C", 0.0, 0.3333, 0.4856], ["Si", 0.1667, 0.6667, 0.4434], ["Si", 0.3333, 0.0, 0.4434], ["Si", 0.1667, 0.1667, 0.4434], ["Si", 0.3333, 0.5, 0.4434], ["Si", 0.5, 0.8333, 0.4434], ["Si", 0.5, 0.3333, 0.4434], ["Si", 0.6667, 0.6667, 0.4434], ["Si", 0.8333, 0.0, 0.4434], ["Si", 0.6667, 0.1667, 0.4434], ["Si", 0.8333, 0.5, 0.4434], ["Si", 0.0, 0.8333, 0.4434], ["Si", 0.0, 0.3333, 0.4434], ["C", 1.0, 0.5, 0.4295], ["C", 0.1667, 0.8333, 0.4295], ["C", 0.0, 0.0, 0.4295], ["C", 0.1667, 0.3333, 0.4295], ["C", 0.3333, 0.6667, 0.4295], ["C", 0.3333, 0.1667, 0.4295], ["C", 0.5, 0.5, 0.4295], ["C", 0.6667, 0.8333, 0.4295], ["C", 0.5, 1.0, 0.4295], ["C", 0.6667, 0.3333, 0.4295], ["C", 0.8333, 0.6667, 0.4295], ["C", 0.8333, 0.1667, 0.4295], ["Si", 1.0, 0.5, 0.3872], ["Si", 0.1667, 0.8333, 0.3872], ["Si", 0.0, 0.0, 0.3872], ["Si", 0.1667, 0.3333, 0.3872], ["Si", 0.3333, 0.6667, 0.3872], ["Si", 0.3333, 0.1667, 0.3872], ["Si", 0.5, 0.5, 0.3872], ["Si", 0.6667, 0.8333, 0.3872], ["Si", 0.5, 1.0, 0.3872], ["Si", 0.6667, 0.3333, 0.3872], ["Si", 0.8333, 0.6667, 0.3872], ["Si", 0.8333, 0.1667, 0.3872], ["C", 0.1667, 0.6667, 0.3731], ["C", 0.3333, 0.0, 0.3731], ["C", 0.1667, 0.1667, 0.3731], ["C", 0.3333, 0.5, 0.3731], ["C", 0.5, 0.8333, 0.3731], ["C", 0.5, 0.3333, 0.3731], ["C", 0.6667, 0.6667, 0.3731], ["C", 0.8333, 0.0, 0.3731], ["C", 0.6667, 0.1667, 0.3731], ["C", 0.8333, 0.5, 0.3731], ["C", 0.0, 0.8333, 0.3731], ["C", 0.0, 0.3333, 0.3731], ["H", 0.1667, 0.6667, 0.3492], ["H", 0.3333, 0.0, 0.3492], ["H", 0.1667, 0.1667, 0.3492], ["H", 0.3333, 0.5, 0.3492], ["H", 0.5, 0.8333, 0.3492], ["H", 0.5, 0.3333, 0.3492], ["H", 0.6667, 0.6667, 0.3492], ["H", 0.8333, 0.0, 0.3492], ["H", 0.6667, 0.1667, 0.3492], ["H", 0.8333, 0.5, 0.3492], ["H", 0.0, 0.8333, 0.3492], ["H", 0.0, 0.3333, 0.3492], ["Si", 0.0039, 0.4968, 0.9996], ["Si", 0.1601, 0.8315, 0.9986], ["Si", 0.9992, 0.9971, 0.999], ["Si", 0.1686, 0.3335, 0.0019], ["Si", 0.3324, 0.6663, 0.0001], ["Si", 0.3337, 0.1715, 0.0011], ["Si", 0.5046, 0.504, 0.0029], ["Si", 0.6666, 0.835, 0.999], ["Si", 0.494, 0.0044, 0.9986], ["Si", 0.6643, 0.3346, 0.0003], ["Si", 0.8357, 0.667, 0.0018], ["Si", 0.8301, 0.1683, 0.9994], ["C", 0.1664, 0.667, 0.0133], ["C", 0.3276, 0.0002, 0.0136], ["C", 0.1649, 0.1653, 0.0141], ["C", 0.3355, 0.5016, 0.015], ["C", 0.4995, 0.8367, 0.0126], ["C", 0.5008, 0.3357, 0.0154], ["C", 0.67, 0.671, 0.0151], ["C", 0.8328, 0.0011, 0.0126], ["C", 0.6635, 0.1679, 0.0137], ["C", 0.8353, 0.4984, 0.0134], ["C", 0.9982, 0.8328, 0.015], ["C", 0.0001, 0.3315, 0.0145], ["Si", 0.1666, 0.6669, 0.0558], ["Si", 0.332, 0.9996, 0.0558], ["Si", 0.166, 0.1658, 0.0563], ["Si", 0.3337, 0.5004, 0.0568], ["Si", 0.5001, 0.8344, 0.0555], ["Si", 0.5002, 0.3334, 0.057], ["Si", 0.6676, 0.6682, 0.0568], ["Si", 0.8331, 1.0, 0.0555], ["Si", 0.6659, 0.1667, 0.0559], ["Si", 0.834, 0.4994, 0.0561], ["Si", 0.9999, 0.8335, 0.0565], ["Si", 0.9997, 0.3329, 0.0564], ["C", 0.1667, 0.5, 0.0702], ["C", 0.3333, 0.8333, 0.0702], ["C", 0.1667, 1.0, 0.0702], ["C", 0.3333, 0.3333, 0.0702], ["C", 0.5, 0.6667, 0.0702], ["C", 0.5, 0.1667, 0.0702], ["C", 0.6667, 0.5, 0.0702], ["C", 0.8333, 0.8333, 0.0702], ["C", 0.6667, 1.0, 0.0702], ["C", 0.8333, 0.3333, 0.0702], ["C", 0.0, 0.6667, 0.0702], ["C", 0.0, 0.1667, 0.0702], ["Si", 0.1667, 0.5, 0.1125], ["Si", 0.3333, 0.8333, 0.1125], ["Si", 0.1667, 1.0, 0.1125], ["Si", 0.3333, 0.3333, 0.1125], ["Si", 0.5, 0.6667, 0.1125], ["Si", 0.5, 0.1667, 0.1125], ["Si", 0.6667, 0.5, 0.1125], ["Si", 0.8333, 0.8333, 0.1125], ["Si", 0.6667, 1.0, 0.1125], ["Si", 0.8333, 0.3333, 0.1125], ["Si", 0.0, 0.6667, 0.1125], ["Si", 0.0, 0.1667, 0.1125], ["C", 0.1667, 0.6667, 0.1266], ["C", 0.3333, 0.0, 0.1266], ["C", 0.1667, 0.1667, 0.1266], ["C", 0.3333, 0.5, 0.1266], ["C", 0.5, 0.8333, 0.1266], ["C", 0.5, 0.3333, 0.1266], ["C", 0.6667, 0.6667, 0.1266], ["C", 0.8333, 0.0, 0.1266], ["C", 0.6667, 0.1667, 0.1266], ["C", 0.8333, 0.5, 0.1266], ["C", 0.0, 0.8333, 0.1266], ["C", 0.0, 0.3333, 0.1266], ["Si", 0.1667, 0.6667, 0.1687], ["Si", 0.3333, 0.0, 0.1687], ["Si", 0.1667, 0.1667, 0.1687], ["Si", 0.3333, 0.5, 0.1687], ["Si", 0.5, 0.8333, 0.1687], ["Si", 0.5, 0.3333, 0.1687], ["Si", 0.6667, 0.6667, 0.1687], ["Si", 0.8333, 0.0, 0.1687], ["Si", 0.6667, 0.1667, 0.1687], ["Si", 0.8333, 0.5, 0.1687], ["Si", 0.0, 0.8333, 0.1687], ["Si", 0.0, 0.3333, 0.1687], ["C", 1.0, 0.5, 0.1827], ["C", 0.1667, 0.8333, 0.1827], ["C", 0.0, 0.0, 0.1827], ["C", 0.1667, 0.3333, 0.1827], ["C", 0.3333, 0.6667, 0.1827], ["C", 0.3333, 0.1667, 0.1827], ["C", 0.5, 0.5, 0.1827], ["C", 0.6667, 0.8333, 0.1827], ["C", 0.5, 1.0, 0.1827], ["C", 0.6667, 0.3333, 0.1827], ["C", 0.8333, 0.6667, 0.1827], ["C", 0.8333, 0.1667, 0.1827], ["Si", 1.0, 0.5, 0.225], ["Si", 0.1667, 0.8333, 0.225], ["Si", 0.0, 0.0, 0.225], ["Si", 0.1667, 0.3333, 0.225], ["Si", 0.3333, 0.6667, 0.225], ["Si", 0.3333, 0.1667, 0.225], ["Si", 0.5, 0.5, 0.225], ["Si", 0.6667, 0.8333, 0.225], ["Si", 0.5, 1.0, 0.225], ["Si", 0.6667, 0.3333, 0.225], ["Si", 0.8333, 0.6667, 0.225], ["Si", 0.8333, 0.1667, 0.225], ["C", 0.1667, 0.6667, 0.2391], ["C", 0.3333, 0.0, 0.2391], ["C", 0.1667, 0.1667, 0.2391], ["C", 0.3333, 0.5, 0.2391], ["C", 0.5, 0.8333, 0.2391], ["C", 0.5, 0.3333, 0.2391], ["C", 0.6667, 0.6667, 0.2391], ["C", 0.8333, 0.0, 0.2391], ["C", 0.6667, 0.1667, 0.2391], ["C", 0.8333, 0.5, 0.2391], ["C", 0.0, 0.8333, 0.2391], ["C", 0.0, 0.3333, 0.2391], ["H", 0.1667, 0.6667, 0.263], ["H", 0.3333, 0.0, 0.263], ["H", 0.1667, 0.1667, 0.263], ["H", 0.3333, 0.5, 0.263], ["H", 0.5, 0.8333, 0.263], ["H", 0.5, 0.3333, 0.263], ["H", 0.6667, 0.6667, 0.263], ["H", 0.8333, 0.0, 0.263], ["H", 0.6667, 0.1667, 0.263], ["H", 0.8333, 0.5, 0.263], ["H", 0.0, 0.8333, 0.263], ["H", 0.0, 0.3333, 0.263], ["O", 0.8213, 0.1551, 0.6505], ["O", 0.5881, 0.0432, 0.7022], ["O", 0.2881, 0.8087, 0.7012], ["O", 0.739, 0.6057, 0.6962], ["O", 0.6155, 0.1844, 0.9158], ["O", 0.0718, 0.3362, 0.8577], ["Ta", 0.4821, 0.3159, 0.6783], ["Al", 0.9884, 0.8252, 0.943], ["O", 0.3987, 0.3933, 0.7025], ["Al", 0.7022, 0.007, 0.6743], ["O", 0.9046, 0.3608, 0.6971], ["O", 0.9986, 0.9782, 0.963], ["Al", 0.7277, 0.9954, 0.8216], ["O", 0.0267, 0.3404, 0.7775], ["O", 0.1829, 0.3374, 0.9653], ["O", 0.6211, 0.0794, 0.8192], ["O", 0.6027, 0.8053, 0.8215], ["Al", 0.2706, 0.2679, 0.9357], ["O", 0.8565, 0.0235, 0.7948], ["Ta", 0.486, 0.6117, 0.8269], ["O", 0.356, 0.2048, 0.6471], ["O", 0.3585, 0.6672, 0.7489], ["O", 0.2122, 0.7743, 0.7921], ["Al", 0.7389, 0.8608, 0.924], ["O", 0.1681, 0.9002, 0.8447], ["Al", 0.1879, 0.5152, 0.8476], ["O", 0.7976, 0.0373, 0.9118], ["O", 0.0057, 0.6664, 0.6893], ["O", 0.5078, 0.9957, 0.6494], ["O", 0.1302, 0.818, 0.9631], ["Al", 0.0087, 0.8362, 0.6664], ["O", 0.3272, 0.1548, 0.9131], ["O", 0.8237, 0.0656, 0.8542], ["O", 0.069, 0.2214, 0.7051], ["O", 0.985, 0.8465, 0.7991], ["O", 0.1134, 0.2439, 0.9162], ["O", 0.3632, 0.5667, 0.8635], ["O", 0.0025, 0.048, 0.7511], ["O", 0.5245, 0.682, 0.6965], ["Ta", 0.0549, 0.7428, 0.8172], ["Ta", 0.76, 0.5387, 0.8741], ["Al", 0.0506, 0.3347, 0.6815], ["O", 0.5299, 0.5241, 0.9657], ["O", 0.648, 0.348, 0.9634], ["O", 0.6997, 0.3593, 0.8549], ["Ta", 0.8339, 0.4782, 0.6843], ["O", 0.6672, 0.8364, 0.6497], ["Al", 0.4734, 0.6402, 0.9457], ["O", 0.5894, 0.5691, 0.8582], ["O", 0.7248, 0.2489, 0.7577], ["O", 0.9826, 0.885, 0.7018], ["O", 0.4809, 0.0253, 0.9632], ["O", 0.9977, 0.5132, 0.6491], ["Al", 0.4131, 0.9698, 0.683], ["Ta", 0.9707, 0.1705, 0.8814], ["O", 0.1448, 0.3394, 0.6489], ["O", 0.9274, 0.31, 0.9098], ["Ta", 0.552, 0.1869, 0.8374], ["Al", 0.4843, 0.555, 0.8921], ["O", 0.3128, 0.6857, 0.6485], ["Al", 0.8902, 0.8932, 0.7732], ["O", 0.7884, 0.9677, 0.701], ["O", 0.8561, 0.5295, 0.7341], ["O", 0.6391, 0.3314, 0.7047], ["O", 0.3504, 0.2007, 0.9644], ["O", 0.1068, 0.5664, 0.7521], ["O", 0.4159, 0.982, 0.7512], ["Al", 0.0198, 0.1721, 0.7786], ["O", 0.1628, 0.8301, 0.649], ["Ta", 0.5584, 0.1574, 0.7325], ["O", 0.1956, 0.5233, 0.6946], ["Ta", 0.1039, 0.4195, 0.9325], ["O", 0.189, 0.2115, 0.7953], ["O", 0.675, 0.364, 0.6506], ["O", 0.0205, 0.9899, 0.6479], ["O", 0.5617, 0.7229, 0.9115], ["O", 0.7907, 0.7471, 0.752], ["O", 0.8398, 0.6976, 0.6473], ["Al", 0.2149, 0.5072, 0.7724], ["O", 0.3051, 0.4189, 0.7547], ["O", 0.651, 0.8148, 0.962], ["O", 0.083, 0.0742, 0.8741], ["O", 0.508, 0.4997, 0.798], ["O", 0.2814, 0.5472, 0.8112], ["Ta", 0.9056, 0.4386, 0.7631], ["O", 0.0825, 0.801, 0.7431], ["Al", 0.7603, 0.1701, 0.9274], ["Ta", 0.3622, 0.5502, 0.715], ["O", 0.3572, 0.463, 0.9223], ["O", 0.8236, 0.1776, 0.9637], ["O", 0.8841, 0.6716, 0.8477], ["O", 0.8599, 0.8032, 0.9159], ["O", 0.4487, 0.2451, 0.7513], ["Al", 0.1709, 0.6692, 0.6726], ["O", 0.3342, 0.6481, 0.9639], ["O", 0.4543, 0.2375, 0.8114], ["O", 0.3996, 0.1205, 0.6964], ["O", 0.0204, 0.4796, 0.9632], ["O", 0.177, 0.5814, 0.9085], ["Al", 0.6622, 0.6841, 0.6719], ["O", 0.132, 0.84, 0.9038], ["O", 0.9014, 0.5597, 0.9012], ["O", 0.1172, 0.6315, 0.8527], ["O", 0.8332, 0.6581, 0.9643], ["O", 0.4158, 0.083, 0.8657], ["Al", 0.892, 0.72, 0.7248], ["Ta", 0.2141, 0.0092, 0.8799], ["Al", 0.9656, 0.0388, 0.7114], ["O", 0.9195, 0.5375, 0.7977], ["Al", 0.6768, 0.5116, 0.9466], ["O", 0.5312, 0.5127, 0.6502], ["Ta", 0.3738, 0.3137, 0.7794], ["Al", 0.0866, 0.6612, 0.8907], ["O", 0.6217, 0.502, 0.9093], ["Ta", 0.2435, 0.791, 0.7477], ["Al", 0.4755, 0.1567, 0.9394]]}, "structure_after_r2scan": {"lattice_angstrom": [[9.228, 5.328, 0.0], [-9.228, 5.328, 0.0], [0.0, 0.0, 44.767]], "sites_fractional": [["Si", 0.9983, 0.4981, 0.6115], ["Si", 0.166, 0.8301, 0.6111], ["Si", 0.0044, 0.0019, 0.6117], ["Si", 0.1615, 0.3318, 0.6133], ["Si", 0.33, 0.667, 0.613], ["Si", 0.3348, 0.1697, 0.6109], ["Si", 0.5026, 0.4988, 0.6126], ["Si", 0.6666, 0.8327, 0.6126], ["Si", 0.4976, 0.9978, 0.6119], ["Si", 0.6686, 0.3354, 0.6118], ["Si", 0.8339, 0.6721, 0.6101], ["Si", 0.8287, 0.1604, 0.6135], ["C", 0.1644, 0.6642, 0.5974], ["C", 0.3316, 0.9995, 0.5984], ["C", 0.1683, 0.1695, 0.598], ["C", 0.3336, 0.4995, 0.6], ["C", 0.4999, 0.8323, 0.5985], ["C", 0.5026, 0.3344, 0.5976], ["C", 0.6649, 0.6669, 0.5978], ["C", 0.8339, 0.9983, 0.5985], ["C", 0.6653, 0.1666, 0.5988], ["C", 0.8333, 0.5022, 0.5984], ["C", 0.0023, 0.8341, 0.5969], ["C", 0.9947, 0.33, 0.5985], ["Si", 0.1661, 0.666, 0.5557], ["Si", 0.3327, 0.9997, 0.556], ["Si", 0.1669, 0.1674, 0.556], ["Si", 0.3335, 0.4999, 0.5569], ["Si", 0.5001, 0.8328, 0.5563], ["Si", 0.5006, 0.3337, 0.5557], ["Si", 0.6659, 0.6669, 0.5558], ["Si", 0.8334, 0.9997, 0.5563], ["Si", 0.6666, 0.1667, 0.5563], ["Si", 0.8333, 0.5002, 0.5559], ["Si", 0.0006, 0.8335, 0.5554], ["Si", 0.9987, 0.3323, 0.5563], ["C", 0.1667, 0.5, 0.542], ["C", 0.3333, 0.8333, 0.542], ["C", 0.1667, 1.0, 0.542], ["C", 0.3333, 0.3333, 0.542], ["C", 0.5, 0.6667, 0.542], ["C", 0.5, 0.1667, 0.542], ["C", 0.6667, 0.5, 0.542], ["C", 0.8333, 0.8333, 0.542], ["C", 0.6667, 1.0, 0.542], ["C", 0.8333, 0.3333, 0.542], ["C", 0.0, 0.6667, 0.542], ["C", 0.0, 0.1667, 0.542], ["Si", 0.1667, 0.5, 0.4997], ["Si", 0.3333, 0.8333, 0.4997], ["Si", 0.1667, 1.0, 0.4997], ["Si", 0.3333, 0.3333, 0.4997], ["Si", 0.5, 0.6667, 0.4997], ["Si", 0.5, 0.1667, 0.4997], ["Si", 0.6667, 0.5, 0.4997], ["Si", 0.8333, 0.8333, 0.4997], ["Si", 0.6667, 1.0, 0.4997], ["Si", 0.8333, 0.3333, 0.4997], ["Si", 0.0, 0.6667, 0.4997], ["Si", 0.0, 0.1667, 0.4997], ["C", 0.1667, 0.6667, 0.4856], ["C", 0.3333, 0.0, 0.4856], ["C", 0.1667, 0.1667, 0.4856], ["C", 0.3333, 0.5, 0.4856], ["C", 0.5, 0.8333, 0.4856], ["C", 0.5, 0.3333, 0.4856], ["C", 0.6667, 0.6667, 0.4856], ["C", 0.8333, 0.0, 0.4856], ["C", 0.6667, 0.1667, 0.4856], ["C", 0.8333, 0.5, 0.4856], ["C", 0.0, 0.8333, 0.4856], ["C", 0.0, 0.3333, 0.4856], ["Si", 0.1667, 0.6667, 0.4434], ["Si", 0.3333, 0.0, 0.4434], ["Si", 0.1667, 0.1667, 0.4434], ["Si", 0.3333, 0.5, 0.4434], ["Si", 0.5, 0.8333, 0.4434], ["Si", 0.5, 0.3333, 0.4434], ["Si", 0.6667, 0.6667, 0.4434], ["Si", 0.8333, 0.0, 0.4434], ["Si", 0.6667, 0.1667, 0.4434], ["Si", 0.8333, 0.5, 0.4434], ["Si", 0.0, 0.8333, 0.4434], ["Si", 0.0, 0.3333, 0.4434], ["C", 1.0, 0.5, 0.4295], ["C", 0.1667, 0.8333, 0.4295], ["C", 0.0, 0.0, 0.4295], ["C", 0.1667, 0.3333, 0.4295], ["C", 0.3333, 0.6667, 0.4295], ["C", 0.3333, 0.1667, 0.4295], ["C", 0.5, 0.5, 0.4295], ["C", 0.6667, 0.8333, 0.4295], ["C", 0.5, 1.0, 0.4295], ["C", 0.6667, 0.3333, 0.4295], ["C", 0.8333, 0.6667, 0.4295], ["C", 0.8333, 0.1667, 0.4295], ["Si", 1.0, 0.5, 0.3872], ["Si", 0.1667, 0.8333, 0.3872], ["Si", 0.0, 0.0, 0.3872], ["Si", 0.1667, 0.3333, 0.3872], ["Si", 0.3333, 0.6667, 0.3872], ["Si", 0.3333, 0.1667, 0.3872], ["Si", 0.5, 0.5, 0.3872], ["Si", 0.6667, 0.8333, 0.3872], ["Si", 0.5, 1.0, 0.3872], ["Si", 0.6667, 0.3333, 0.3872], ["Si", 0.8333, 0.6667, 0.3872], ["Si", 0.8333, 0.1667, 0.3872], ["C", 0.1667, 0.6667, 0.3731], ["C", 0.3333, 0.0, 0.3731], ["C", 0.1667, 0.1667, 0.3731], ["C", 0.3333, 0.5, 0.3731], ["C", 0.5, 0.8333, 0.3731], ["C", 0.5, 0.3333, 0.3731], ["C", 0.6667, 0.6667, 0.3731], ["C", 0.8333, 0.0, 0.3731], ["C", 0.6667, 0.1667, 0.3731], ["C", 0.8333, 0.5, 0.3731], ["C", 0.0, 0.8333, 0.3731], ["C", 0.0, 0.3333, 0.3731], ["H", 0.1667, 0.6667, 0.3492], ["H", 0.3333, 0.0, 0.3492], ["H", 0.1667, 0.1667, 0.3492], ["H", 0.3333, 0.5, 0.3492], ["H", 0.5, 0.8333, 0.3492], ["H", 0.5, 0.3333, 0.3492], ["H", 0.6667, 0.6667, 0.3492], ["H", 0.8333, 0.0, 0.3492], ["H", 0.6667, 0.1667, 0.3492], ["H", 0.8333, 0.5, 0.3492], ["H", 0.0, 0.8333, 0.3492], ["H", 0.0, 0.3333, 0.3492], ["Si", 0.0021, 0.4975, 0.0001], ["Si", 0.1607, 0.8309, 0.9984], ["Si", 0.0002, 0.9985, 0.9998], ["Si", 0.1686, 0.3329, 0.0017], ["Si", 0.3352, 0.6657, 0.9992], ["Si", 0.3345, 0.1697, 0.0009], ["Si", 0.5046, 0.5025, 0.0028], ["Si", 0.6684, 0.8346, 0.9988], ["Si", 0.4944, 1.0, 0.9989], ["Si", 0.6661, 0.3338, 0.0004], ["Si", 0.8335, 0.6646, 0.0027], ["Si", 0.8328, 0.1682, 0.9985], ["C", 0.168, 0.667, 0.0127], ["C", 0.3288, 0.999, 0.0134], ["C", 0.1667, 0.166, 0.0141], ["C", 0.3353, 0.4999, 0.0146], ["C", 0.5006, 0.8349, 0.0127], ["C", 0.5011, 0.3341, 0.0151], ["C", 0.669, 0.6694, 0.0152], ["C", 0.834, 0.0022, 0.0128], ["C", 0.6655, 0.1661, 0.0129], ["C", 0.8351, 0.4979, 0.0143], ["C", 0.9982, 0.8321, 0.015], ["C", 0.0003, 0.3314, 0.0142], ["Si", 0.1671, 0.6671, 0.0556], ["Si", 0.3319, 0.9993, 0.0558], ["Si", 0.1664, 0.1661, 0.0564], ["Si", 0.3337, 0.5, 0.0566], ["Si", 0.5001, 0.8339, 0.0555], ["Si", 0.5001, 0.3331, 0.0568], ["Si", 0.6673, 0.6679, 0.0568], ["Si", 0.8332, 0.0005, 0.0556], ["Si", 0.6665, 0.1663, 0.0557], ["Si", 0.8339, 0.4993, 0.0565], ["Si", 0.9998, 0.8332, 0.0565], ["Si", 0.9996, 0.3324, 0.0563], ["C", 0.1667, 0.5, 0.0702], ["C", 0.3333, 0.8333, 0.0702], ["C", 0.1667, 1.0, 0.0702], ["C", 0.3333, 0.3333, 0.0702], ["C", 0.5, 0.6667, 0.0702], ["C", 0.5, 0.1667, 0.0702], ["C", 0.6667, 0.5, 0.0702], ["C", 0.8333, 0.8333, 0.0702], ["C", 0.6667, 1.0, 0.0702], ["C", 0.8333, 0.3333, 0.0702], ["C", 0.0, 0.6667, 0.0702], ["C", 0.0, 0.1667, 0.0702], ["Si", 0.1667, 0.5, 0.1125], ["Si", 0.3333, 0.8333, 0.1125], ["Si", 0.1667, 1.0, 0.1125], ["Si", 0.3333, 0.3333, 0.1125], ["Si", 0.5, 0.6667, 0.1125], ["Si", 0.5, 0.1667, 0.1125], ["Si", 0.6667, 0.5, 0.1125], ["Si", 0.8333, 0.8333, 0.1125], ["Si", 0.6667, 1.0, 0.1125], ["Si", 0.8333, 0.3333, 0.1125], ["Si", 0.0, 0.6667, 0.1125], ["Si", 0.0, 0.1667, 0.1125], ["C", 0.1667, 0.6667, 0.1266], ["C", 0.3333, 0.0, 0.1266], ["C", 0.1667, 0.1667, 0.1266], ["C", 0.3333, 0.5, 0.1266], ["C", 0.5, 0.8333, 0.1266], ["C", 0.5, 0.3333, 0.1266], ["C", 0.6667, 0.6667, 0.1266], ["C", 0.8333, 0.0, 0.1266], ["C", 0.6667, 0.1667, 0.1266], ["C", 0.8333, 0.5, 0.1266], ["C", 0.0, 0.8333, 0.1266], ["C", 0.0, 0.3333, 0.1266], ["Si", 0.1667, 0.6667, 0.1687], ["Si", 0.3333, 0.0, 0.1687], ["Si", 0.1667, 0.1667, 0.1687], ["Si", 0.3333, 0.5, 0.1687], ["Si", 0.5, 0.8333, 0.1687], ["Si", 0.5, 0.3333, 0.1687], ["Si", 0.6667, 0.6667, 0.1687], ["Si", 0.8333, 0.0, 0.1687], ["Si", 0.6667, 0.1667, 0.1687], ["Si", 0.8333, 0.5, 0.1687], ["Si", 0.0, 0.8333, 0.1687], ["Si", 0.0, 0.3333, 0.1687], ["C", 1.0, 0.5, 0.1827], ["C", 0.1667, 0.8333, 0.1827], ["C", 0.0, 0.0, 0.1827], ["C", 0.1667, 0.3333, 0.1827], ["C", 0.3333, 0.6667, 0.1827], ["C", 0.3333, 0.1667, 0.1827], ["C", 0.5, 0.5, 0.1827], ["C", 0.6667, 0.8333, 0.1827], ["C", 0.5, 1.0, 0.1827], ["C", 0.6667, 0.3333, 0.1827], ["C", 0.8333, 0.6667, 0.1827], ["C", 0.8333, 0.1667, 0.1827], ["Si", 1.0, 0.5, 0.225], ["Si", 0.1667, 0.8333, 0.225], ["Si", 0.0, 0.0, 0.225], ["Si", 0.1667, 0.3333, 0.225], ["Si", 0.3333, 0.6667, 0.225], ["Si", 0.3333, 0.1667, 0.225], ["Si", 0.5, 0.5, 0.225], ["Si", 0.6667, 0.8333, 0.225], ["Si", 0.5, 1.0, 0.225], ["Si", 0.6667, 0.3333, 0.225], ["Si", 0.8333, 0.6667, 0.225], ["Si", 0.8333, 0.1667, 0.225], ["C", 0.1667, 0.6667, 0.2391], ["C", 0.3333, 0.0, 0.2391], ["C", 0.1667, 0.1667, 0.2391], ["C", 0.3333, 0.5, 0.2391], ["C", 0.5, 0.8333, 0.2391], ["C", 0.5, 0.3333, 0.2391], ["C", 0.6667, 0.6667, 0.2391], ["C", 0.8333, 0.0, 0.2391], ["C", 0.6667, 0.1667, 0.2391], ["C", 0.8333, 0.5, 0.2391], ["C", 0.0, 0.8333, 0.2391], ["C", 0.0, 0.3333, 0.2391], ["H", 0.1667, 0.6667, 0.263], ["H", 0.3333, 0.0, 0.263], ["H", 0.1667, 0.1667, 0.263], ["H", 0.3333, 0.5, 0.263], ["H", 0.5, 0.8333, 0.263], ["H", 0.5, 0.3333, 0.263], ["H", 0.6667, 0.6667, 0.263], ["H", 0.8333, 0.0, 0.263], ["H", 0.6667, 0.1667, 0.263], ["H", 0.8333, 0.5, 0.263], ["H", 0.0, 0.8333, 0.263], ["H", 0.0, 0.3333, 0.263], ["O", 0.8081, 0.1368, 0.6495], ["O", 0.5824, 0.006, 0.701], ["O", 0.2868, 0.7853, 0.7011], ["O", 0.7384, 0.5666, 0.6936], ["O", 0.594, 0.1611, 0.9154], ["O", 0.0614, 0.2938, 0.8572], ["Ta", 0.4925, 0.2957, 0.6781], ["Al", 0.9781, 0.8229, 0.9467], ["O", 0.4141, 0.3773, 0.7025], ["Al", 0.7135, 0.9908, 0.6749], ["O", 0.9213, 0.3348, 0.6972], ["O", 0.0054, 0.9861, 0.9637], ["Al", 0.7242, 0.9577, 0.82], ["O", 0.0314, 0.3049, 0.7761], ["O", 0.1738, 0.3314, 0.9643], ["O", 0.6241, 0.0489, 0.8191], ["O", 0.5951, 0.77, 0.8196], ["Al", 0.2499, 0.2351, 0.9345], ["O", 0.8561, 0.986, 0.7935], ["Ta", 0.4826, 0.5776, 0.8264], ["O", 0.3598, 0.1939, 0.6473], ["O", 0.3622, 0.6412, 0.7495], ["O", 0.2099, 0.7395, 0.7917], ["Al", 0.7231, 0.8336, 0.9251], ["O", 0.1613, 0.8715, 0.8421], ["Al", 0.1835, 0.4732, 0.8476], ["O", 0.7699, 0.0038, 0.9107], ["O", 0.0052, 0.6333, 0.6919], ["O", 0.4927, 0.9895, 0.6479], ["O", 0.1303, 0.8212, 0.9626], ["Al", 0.0083, 0.839, 0.6634], ["O", 0.3031, 0.1149, 0.9133], ["O", 0.8167, 0.0172, 0.8532], ["O", 0.1004, 0.2023, 0.7057], ["O", 0.9748, 0.7986, 0.7969], ["O", 0.0852, 0.2092, 0.9181], ["O", 0.3593, 0.5267, 0.8632], ["O", 0.0119, 0.0162, 0.7512], ["O", 0.5408, 0.6665, 0.6974], ["Ta", 0.0511, 0.7057, 0.8167], ["Ta", 0.7601, 0.5048, 0.8739], ["Al", 0.072, 0.3149, 0.6839], ["O", 0.5271, 0.5174, 0.9654], ["O", 0.6577, 0.348, 0.9639], ["O", 0.6995, 0.3248, 0.855], ["Ta", 0.8409, 0.4456, 0.6841], ["O", 0.6677, 0.825, 0.6503], ["Al", 0.4301, 0.5824, 0.9426], ["O", 0.5903, 0.538, 0.8576], ["O", 0.7287, 0.2115, 0.7561], ["O", 0.9843, 0.8603, 0.7004], ["O", 0.4806, 0.0116, 0.963], ["O", 0.9957, 0.5021, 0.6487], ["Al", 0.4094, 0.9456, 0.6821], ["Ta", 0.9554, 0.1295, 0.8811], ["O", 0.1414, 0.325, 0.6485], ["O", 0.8926, 0.268, 0.9058], ["Ta", 0.5516, 0.1538, 0.8372], ["Al", 0.4885, 0.5234, 0.8914], ["O", 0.3101, 0.6764, 0.6484], ["Al", 0.8893, 0.8568, 0.7711], ["O", 0.8106, 0.9743, 0.7023], ["O", 0.8534, 0.4938, 0.7343], ["O", 0.6481, 0.295, 0.7034], ["O", 0.3466, 0.1895, 0.9637], ["O", 0.1082, 0.5334, 0.7512], ["O", 0.416, 0.9516, 0.7512], ["Al", 0.0241, 0.1367, 0.779], ["O", 0.1538, 0.8173, 0.6487], ["Ta", 0.5602, 0.1245, 0.7319], ["O", 0.2116, 0.5047, 0.6946], ["Ta", 0.0413, 0.3629, 0.9354], ["O", 0.1955, 0.1803, 0.7949], ["O", 0.6772, 0.35, 0.6498], ["O", 0.0201, 0.993, 0.6473], ["O", 0.5484, 0.6864, 0.9129], ["O", 0.7936, 0.717, 0.7481], ["O", 0.8386, 0.6993, 0.6468], ["Al", 0.2162, 0.4742, 0.7717], ["O", 0.3132, 0.3929, 0.7541], ["O", 0.6698, 0.827, 0.9627], ["O", 0.0732, 0.0393, 0.875], ["O", 0.51, 0.4706, 0.7974], ["O", 0.2766, 0.5084, 0.811], ["Ta", 0.9078, 0.4032, 0.7622], ["O", 0.0853, 0.7719, 0.7424], ["Al", 0.7326, 0.1347, 0.9264], ["Ta", 0.3774, 0.5321, 0.7153], ["O", 0.3604, 0.4178, 0.9198], ["O", 0.8391, 0.1855, 0.9612], ["O", 0.8817, 0.6359, 0.847], ["O", 0.8636, 0.7998, 0.9169], ["O", 0.4574, 0.2198, 0.7503], ["Al", 0.168, 0.6494, 0.6729], ["O", 0.3408, 0.6475, 0.9633], ["O", 0.4645, 0.2114, 0.8102], ["O", 0.4031, 0.0991, 0.6966], ["O", 0.0044, 0.4761, 0.9636], ["O", 0.153, 0.5207, 0.911], ["Al", 0.6672, 0.6594, 0.6705], ["O", 0.1488, 0.8045, 0.9004], ["O", 0.9028, 0.5313, 0.9007], ["O", 0.1186, 0.5942, 0.8531], ["O", 0.8299, 0.6549, 0.9651], ["O", 0.4073, 0.0544, 0.8648], ["Al", 0.9012, 0.6889, 0.7224], ["Ta", 0.2061, 0.9717, 0.8785], ["Al", 0.9826, 0.0214, 0.712], ["O", 0.9229, 0.4992, 0.7973], ["Al", 0.676, 0.504, 0.9473], ["O", 0.5332, 0.4999, 0.6492], ["Ta", 0.3793, 0.2843, 0.7786], ["Al", 0.0883, 0.6213, 0.8911], ["O", 0.6333, 0.4885, 0.909], ["Ta", 0.2456, 0.7611, 0.7476], ["Al", 0.4489, 0.1231, 0.9384]]}, "definitions": "The barrier for holes is the channel's valence edge less the insulator's, and that for electrons is the insulator's conduction edge less the channel's. By our own rule, the glass's valence edge passes over one filled level for every 20 anions, which in oxides usually puts it 0.2 to 0.7 eV under the highest, and with nitrogen can put it further. Its conduction edge passes over up to as many empty levels that are spread over fewer than ten atoms.", "run_times": ["r²SCAN and HSE06 on the channel's crystal (8 atoms): 8 s on 16 vCPUs (Intel Xeon).", "melt, quench and vibrations of the glass with PET-MAD, 6 runs (110 atoms): 2,132 to 2,252 s each on 4 vCPUs (AMD EPYC).", "r²SCAN relaxation of the glass in the DFT code, 6 runs (110 atoms): 205 to 323 s each on 16 vCPUs (AMD EPYC, Intel Xeon).", "levels of the glass in the DFT code, once with HSE06 and twice with dielectric-dependent PBE0, 6 runs (110 atoms): 183 to 778 s each on 16 vCPUs (AMD EPYC, Intel Xeon).", "melt and quench of the insulator on the channel with PET-MAD, 10 runs (284 atoms): 673 to 5,491 s each on 16 vCPUs (AMD EPYC, Intel Xeon).", "r²SCAN relaxation of the stack in the DFT code, 10 runs (380 atoms): 177 to 389 s each on 16 vCPUs (AMD EPYC, Intel Xeon)."]}